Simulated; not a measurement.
{"formula": "GaHCl2", "space_group": "C2/c", "property": "band gap", "method": {"name": "HSE06, without phonons or spin–orbit coupling, but for the values that name the coupling", "program": "dft", "known_error": "In our tests on crystals of molecules or rare-gas atoms, HSE06's gap was 2 to 4.6 eV narrower than our G₀W₀'s and 3.8 narrower than one measured band gap, though 0.3 above one edge of absorption."}, "notes": ["HSE06's band edges were sought on its k-mesh, at points where the ground state's bands lie at or near their edges, and where its own levels pointed to a narrower gap. So a place that symmetry doesn't fix is usually taken from those bands, and is only rough.", "Coordinates of k are in the reciprocal axes of the conventional cell."], "structure": {"cell": {"a": 6.146, "b": 11.772, "c": 9.641, "beta": 94.28}, "sites": [["Ga", "8f", 0.1993, 0.1294, 0.0793], ["H", "8f", 0.1209, 0.4454, 0.8542], ["Cl", "8f", 0.1515, 0.1096, 0.4214], ["Cl", "8f", 0.2415, 0.3197, 0.1474]], "relaxed_in": "r²SCAN+rVV10", "starting_structure": "a measured one from the Crystallography Open Database"}, "values": {"band_gap_eV": 6.19, "gap_type": "indirect", "valence_top_at": "near k = (0.4, 0, 0.44)", "conduction_bottom_at": "near k = (0.48, 0.01, −0.07)", "least_direct_gap_eV": 6.27, "least_direct_gap_at": "zone-boundary point k = (0.5, 0.5, −0.5)", "band_gap_with_spin_orbit_eV": 6.19}, "ground_state": {"method": "r²SCAN+rVV10", "program": "dft", "energy_above_hull_meV_per_atom": 23, "band_gap_eV": 5.27, "magnetic_order": "none"}, "notes_on_the_results": {"notes": ["Spin–orbit coupling doesn't change the gap in r²SCAN on this structure, and so is taken not to change HSE06's."]}, "run_times": {"this_property": ["HSE06 single point with band energies (16 atoms, 18 k-points, bands at 7 k-points): 13 s on 16 vCPUs (AMD EPYC).", "r²SCAN single point (16 atoms, 30 k-points): 13 s on 4 vCPUs (AMD EPYC).", "r²SCAN single point (16 atoms, 120 k-points): 9 s on 16 vCPUs (AMD EPYC).", "r²SCAN single point with band energies, 2 runs (16 atoms, 30 k-points): 8 s (bands at 40 k-points) and 11 s (bands at 77 k-points) on 16 vCPUs (AMD EPYC).", "r²SCAN single point with band energies (16 atoms, 30 k-points, bands at 30 k-points): 22 s on 4 vCPUs (AMD EPYC).", "r²SCAN+SOC single point with band energies (16 atoms, 30 k-points, with a search for the band edges over many further k-points): 13 s on 16 vCPUs (AMD EPYC).", "Together these used 17 vCPU-minutes.", "Of these, the runs added for a study of the band edges with spin–orbit coupling (methods run: r²SCAN, r²SCAN+SOC) used 13 vCPU-minutes.", "A calculation may also rest on runs that weren't added for it."]}}